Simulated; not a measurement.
{"formula": "KNiPu2S4", "space_group": "Cmcm", "property": "relaxed structure and formation energy", "method": {"name": "r²SCAN", "program": "dft", "known_error": "On compounds of Pa to Cm in our tests, with or without rVV10, it missed over 50 measured formation enthalpies by 0.07 to 0.08 eV per atom and 147 volumes by 2.2% on average."}, "notes": ["A learned potential took the relaxation's first steps, and DFT finished it. No distortion of lower symmetry was looked for, except any that an order of spins or orbitals brings, so the crystal may be unstable against one.", "The values with spin–orbit coupling rest on a further run, with no atom moved and the spins started along c. All the others leave it out. With Pa to Cm we haven't tested the coupling's effect on the formation energy against measurement, and it can differ much between functionals and between programs.", "The hull is built from a list of measured and predicted phases of these elements, in the same method. Most of those were relaxed by a learned potential and then loosely by DFT, which in a few left the potential's cell as it was.", "In our tests the cohesive energies of 22 transition metals missed by 0.4 eV per atom on average, and a compound carries its elements' errors in proportion.", "In our tests the cohesive energies of Th to Cm missed by up to 1 eV per atom.", "The density takes Pu's mass number as 244.", "The states at the Fermi level are averaged over about 0.1 eV.", "A label such as S1 counts that element's sites, in the structure's order.", "Our list of phases has no other structure of this formula, so none was compared.", "A partly filled 5f shell has several states in r²SCAN, and a calculation can end in one that is up to 0.1 eV per atom above the lowest, with another gap and another ranking of the magnetic orders. In our tests, r²SCAN's volumes for metals with moments on plutonium ran from 6% too small to 10% too large.", "The moments on plutonium are the spins alone, without the orbital moment, which opposes the spin and is usually as large or larger. The real moments on plutonium, and their order, may be quite different, and in many such metals they vanish. With five 5f electrons plutonium's real moment is about 1 μB at most, and with six it is zero, so a larger spin here doesn't mean a larger real moment.", "Plutonium has no stable isotope, so this crystal is radioactive.", "DFT can miss strong correlation in the 5f bands of plutonium, so the real states at the Fermi level may be quite different.", "Without a U, r²SCAN can turn an insulating sulfide or selenide with moments into a metal, as r²SCAN did GaV₄S₈ in our tests, though most such metals had no gap in HSE06 either.", "r²SCAN can give a metal moments that are too large, or that the real one lacks, and can choose the wrong order."], "caution": "Some of these results are doubtful; see the notes after them.", "structure": {"cell": {"a": 3.998, "b": 13.777, "c": 13.634}, "sites": [["K", "4c", 0, 0.1052, 0.25], ["Ni", "4c", 0, 0.8389, 0.25], ["Pu", "8f", 0, 0.3657, 0.0592], ["S", "4a", 0, 0, 0], ["S", "4c", 0, 0.422, 0.25], ["S", "8f", 0, 0.2603, 0.616]], "relaxed_in": "r²SCAN", "before_relaxation": {"source": "a calculated one from the Alexandria database", "left_out_as_compressed": true, "compared_with": "the relaxed cell, which is over 3% larger"}}, "values": {"formation_energy_eV_per_atom": -1.731, "energy_above_hull_meV_per_atom": 10, "cohesive_energy_eV_per_atom": 4.71, "band_gap_eV": 0.0, "states_at_fermi_level_per_eV_per_atom": 0.34, "unenhanced_sommerfeld_coefficient_mJ_per_K2_per_mol_of_atoms": 0.81, "density_g_per_cm3": 6.32, "volume_Å3_per_atom": 23.46, "magnetic_order": "ferrimagnetic", "kind_of_order_is_decided_in_this_method": false, "net_moment_μB_per_formula_unit": 9.0, "formation_energy_with_spin_orbit_eV_per_atom": -1.712, "band_gap_with_spin_orbit_eV": 0.0, "states_at_fermi_level_with_spin_orbit_per_eV_per_atom": 0.46, "dimensions_of_bonding": 3, "is_polar": false, "nearest_neighbours_Å": {"Ni–S": 2.28, "Pu–S": 2.71, "K–S": 3.22}, "neighbours": {"K": "8 S (2 at 3.22, 4 at 3.28 and 2 at 3.70 Å) and 1 Ni at 3.67 Å [1 more S at 4.36 Å]", "Ni": "4 S (2 at 2.28 and 2 at 2.30 Å) [NiS₄ tetrahedron, angles 106 to 120°]", "Pu": "6 S at 2.71 to 2.84 Å [PuS₆ octahedron, angles 85 to 95°]", "S1": "4 Pu at 2.84 Å and 2 K at 3.70 Å", "S2": "2 Ni at 2.30 Å (120° apart), 2 Pu at 2.71 Å and 2 K at 3.22 Å", "S3": "1 Ni at 2.28 Å, 3 Pu (2 at 2.76 and 1 at 2.80 Å) and 2 K at 3.28 Å"}, "shortest_distances_of_other_pairs_Å": {"Ni–Pu": 3.3, "K–K": 4.0, "Ni–Ni": 4.0, "Pu–Pu": 4.0}, "lowest_mixture_of_other_formulas": [{"formula": "KPuS2", "space_group": "R-3m", "share_of_atoms": 0.5, "formation_energy_eV_per_atom": -1.993, "structure_is_by_analogy": true}, {"formula": "Pu2S3", "space_group": "Pnma", "share_of_atoms": 0.312, "formation_energy_eV_per_atom": -2.167, "structure_is_by_analogy": true}, {"formula": "Ni3S2", "space_group": "R32", "share_of_atoms": 0.156, "formation_energy_eV_per_atom": -0.432, "structure_is_from": "the Materials Project"}, {"formula": "Ni", "share_of_atoms": 0.031}], "energy_above_that_mixture_meV_per_atom": 10}, "notes_on_the_results": {"notes": ["Through its 4 S, Ni shares edges with 4 Pu, and corners with 2 Ni (Ni–S–Ni 120°) and 2 Pu. Through its 6 S, Pu shares edges with 2 Ni and 5 Pu, and corners with 1 Ni and 3 Pu (Pu–S–Pu 147 to 180°). That count leaves out K.", "The formation energy is relative to bcc K, ferromagnetic fcc Ni, distorted δ-Pu (not its usual form, antiferromagnetic in r²SCAN, unlike the real metal) and orthorhombic S₈.", "The magnetic order is undecided, since the lowest states are too close to rank with confidence."]}, "run_times": {"relaxation_and_ground_state": ["The learned potential PET-OMat, first guess at the structure, which DFT may not use (16 atoms): 8 s on 4 vCPUs (AMD EPYC).", "r²SCAN single point (16 atoms, 24 k-points, spin-polarised): 1.7 min on 4 vCPUs (Intel Xeon).", "r²SCAN single point, 22 runs (spin-polarised): from 33 s (16 atoms, 180 k-points, light settings) to 6.0 min (32 atoms, 90 k-points, light settings) on 16 vCPUs, summing to 52 min.", "r²SCAN relaxation, 2 runs (spin-polarised): 8.1 min (16 atoms, 180 k-points, 7 steps) and 10 min (32 atoms, 120 k-points, 5 steps) on 16 vCPUs (Intel Xeon).", "r²SCAN single point with band energies, 2 runs (16 atoms, 240 k-points, spin-polarised): 2.3 min (bands at 8 k-points) and 4.6 min (bands at 124 k-points) on 16 vCPUs (Intel Xeon).", "r²SCAN single point with density of states (16 atoms, 96 k-points, 768-point k-mesh for the density of states, spin-polarised): 68 s on 16 vCPUs (AMD EPYC).", "r²SCAN+SOC single point with density of states (16 atoms, 96 k-points, 768-point k-mesh for the density of states): 25 min on 16 vCPUs (Intel Xeon).", "Together these used 27 vCPU-hours."]}}